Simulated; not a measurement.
{"formula": "Na2AuSb", "space_group": "Cmcm", "property": "point defect", "of": {"defect": "C on Sb's site"}, "method": {"name": "r²SCAN+rVV10 supercell at one k-point, searched from several starting structures in PBEsol, corrected for its size, and set against HSE06's band edges", "program": "VASP 6.6.1, with our DFT code for the band edges and the permittivity, and pydefect 0.10.1 for the correction", "known_error": "Twenty-four acceptors' levels were 0.26 eV from measured ones on average, and mostly too deep; formation energies were 0.5 eV off for Schottky and Frenkel pairs, nearly all in halides, and a like calculation of neutral oxygen vacancies was 0.8 eV off."}, "notes": ["Charges from +3 to −1 were calculated, in a supercell of 48 atoms whose images lie 10.9 Å apart. There, at one mean-value k-point, away from Γ, VASP relaxed 19 defect structures with PBEsol, and then, with r²SCAN+rVV10, the best at each charge that the defect held. A relaxation stops, often at its first step in the second functional, once it is predicted to gain under 4 meV more in the first or 8 meV in the second, and that gain is counted. One that runs out of steps may have up to 50 meV left. The size correction (after Kumagai and Oba) uses a static permittivity of 11 to 29 by axis.", "The remaining notes are on the crystal's structure and ground state.", "Without spin–orbit coupling, a narrow gap in r²SCAN+rVV10 of a compound of Sb, Te, Hg or Tl can be too wide as well as too narrow.", "With spin–orbit coupling a gap in r²SCAN+rVV10 is usually too narrow, so it needn't be nearer the real one than the gap without."], "values": {"host_band_gap_eV": 0.67, "stable_charges": [1, 0], "further_charges_may_be_stable": true, "transition_levels": [{"charges": "+1/0", "above_valence_band_eV": 0.2, "below_conduction_band_eV": 0.46}], "formation_energy_with_fermi_level_at_valence_band_top_eV": {"+3": 4.32, "+2": 3.57, "+1": 3.48, "0": 3.69, "-1": 4.39}, "formation_energy_with_fermi_level_in_mid_gap_eV": 3.69, "growth_for_these_energies": {"favours_the_defect": "most", "chemical_potentials_from_elements_at_0_K_eV": {"C": 0.0, "Sb": -0.83}, "in_equilibrium_with": ["elemental C", "solid NaAu₂ from the Materials Project", "solid Na₃Sb from the Materials Project"]}, "unpaired_electrons": {"+1": 0, "0": 1}}, "structure": {"cell": {"a": 9.181, "b": 7.519, "c": 5.82}, "sites": [["Na", "8g", 0.1784, 0.3365, 0.25], ["Au", "4a", 0, 0, 0], ["Sb", "4c", 0, 0.7019, 0.25]], "relaxed_in": "r²SCAN+rVV10", "starting_structure": "a measured one from the Crystallography Open Database"}, "ground_state": {"method": "r²SCAN+rVV10", "program": "our DFT code", "energy_above_hull_meV_per_atom": 0, "magnetic_order": "none"}, "notes_on_the_results": {"notes": ["Aligned by the mean electrostatic potential, HSE06's valence-band top lies 0.19 eV below r²SCAN+rVV10's, and its conduction-band bottom 0.02 eV below r²SCAN+rVV10's, whose gap is 0.49 eV with the supercell's settings. These values leave out spin–orbit coupling, which narrows the ground state's gap by 0.15 eV. Unless it is said below, a deep level stays put while those edges move, so its depth changes by that edge's shift.", "No negative state was found to be stable in the gap (though the crossing (0/−1) lies only 0.04 eV inside the conduction band).", "At a charge of 0, with one unpaired electron and 54% of the atoms' spin on one C, it has 2 Au at 2.06 Å and 5 Na at 2.57 to 3.22 Å, where Sb had 2 Au at 2.67 Å and 8 Na at 3.12 to 3.35 Å (of which 3 Na are now 3.63 to 3.91 Å away), and lies 0.6 Å off the site. At a charge of +1, it has 2 Au at 1.97 Å and 4 Na at 2.55 to 3.36 Å, where Sb had 2 Au at 2.67 Å and 8 Na at 3.12 to 3.35 Å (of which 4 Na are now 3.83 to 4.38 Å away), and lies 1.0 Å off the site.", "By a count of its electrons this C is a single acceptor, with a closed shell at a charge of −1. That misses being stable by no more than this method can err, so it may well be stable. Only the nearest neighbours are listed, so longer bonds may be left out."]}, "run_times": {"this_property": ["Our DFT code, r²SCAN single point, 2 runs (8 atoms): 9 s (48 k-points) and 17 s (192 k-points) on 4 vCPUs (Intel Xeon).", "Our DFT code, r²SCAN single point with band energies, 2 runs (8 atoms, 120 k-points): 19 s (bands at 64 k-points) and 23 s (bands at 118 k-points) on 4 vCPUs (AMD EPYC).", "Our DFT code, HSE06 single point with band energies (8 atoms, 105 k-points, bands at 7 k-points): 1.9 min on 16 vCPUs (AMD EPYC).", "Our DFT code, r²SCAN single point with band energies (8 atoms, 108 k-points, bands at 4 k-points): 11 s on 4 vCPUs (AMD EPYC).", "Our DFT code, r²SCAN DFPT Γ-point phonons, permittivity and Born charges with their ground state (8 atoms, 192 k-points, 1,200-point k-mesh for the density and further k-points of its own for the field's response): 1.8 min on 16 vCPUs (AMD EPYC).", "pydefect, finite-size charge corrections, 28 runs: 2 to 6 s each on 4 vCPUs, summing to 87 s.", "Its runs, timed or not, include those on the perfect crystal, and any on an element, but not those behind its hull of competing phases."]}}